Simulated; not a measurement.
{"formula": "Cu3Ge", "space_group": "Pmmn", "property": "surface energy and work function", "of": {"face": "(0 1 0)", "termination": "half a plane of Cu, with CuGe at 1.31 Å beneath it as cut"}, "method": {"name": "r²SCAN on a slab", "program": "dft", "known_error": "In our r²SCAN tests, work functions were 0.2 eV too low on average and up to 0.7 (37 faces of 16 crystals), and five elements' mean surface energies within 21% of measurement; compounds' are untested."}, "notes": ["The surface stress is rough: in our test on one face of a metal, it went from 0.8 to 1.9 N/m with the mesh and the thickness.", "The cut leaves half of one plane on each side, and a face that ends in a whole plane can have very different values.", "The cut breaks 31.8 Cu–Cu (2.59 to 2.64 Å) and 31.8 Cu–Ge (2.56 to 2.66 Å) bonds per nm², for the two new faces together.", "The slab is bare and stoichiometric. A learned potential (PET-OMat) chose its cut and starting positions, from which r²SCAN relaxed it. A reconstruction may have been missed, and no other thickness was tried."], "values": {"surface_energy_J_per_m2": 1.26, "work_function_eV": 4.55, "tensile_surface_stress_averaged_over_directions_N_per_m": 1.1, "outer_atoms_move_out_from_slab_middle_A": {"Cu": -0.28}}, "measured": ["Measured on Cu3Ge (Pmmn): work function 4.47 eV (epitaxial film on sapphire, average value, Kelvin probe force microscopy).", "Measured on Cu3Ge (ε1 (orthorhombic), Pmmn): work function 4.47 eV (film, epitaxial on c-plane sapphire, twinned, average over surface, KPFM).", "Measured on Cu3Ge (ε1, orthorhombic, Pmmn): work function 4.47 eV (film, epitaxial on c-plane sapphire, average, calibrated against HOPG, KPFM)."], "structure": {"origin_choice": 2, "cell": {"a": 4.166, "b": 5.251, "c": 4.522}, "sites": [["Cu", "2a", 0.25, 0.25, 0.1644], ["Cu", "4e", 0.25, 0.0013, 0.6639], ["Ge", "2b", 0.25, 0.75, 0.1757]], "relaxed_in": "r²SCAN", "starting_structure": "a calculated one from the Materials Project", "slab": {"atoms": 48, "thickness_A": 15.8, "surface_cell": {"a": 4.17, "b": 9.04, "gamma": 90.0}}}, "ground_state": {"method": "r²SCAN", "program": "dft", "energy_above_hull_meV_per_atom": 15, "magnetic_order": "none"}, "notes_on_the_results": {"notes": ["Another cut of this face gives 1.29 J/m², as the mean of its two sides.", "Another cut of this face gives 1.26 J/m²."]}, "run_times": {"this_property": ["The learned potential PET-OMat, first guess at the structure, which DFT may not use (8 atoms): 11 s on 4 vCPUs (AMD EPYC).", "The learned potential PET-OMat, screening and relaxations of candidate slabs, 3 runs (at most 112 atoms): from 14 s (1 face) to 69 s (12 faces) on 16 vCPUs (AMD EPYC), summing to 1.8 min.", "r²SCAN relaxation in a fixed cell, 5 runs (cell with vacuum, 4 steps): from 1.8 min (24 atoms, 56 k-points) to 26 min (48 atoms, 36 k-points) on 16 vCPUs, summing to 49 min.", "r²SCAN single point, 9 runs: from 17 s (8 atoms, 2,112 k-points) to 13 min (48 atoms, 78 k-points, cell with vacuum) on 16 vCPUs, summing to 24 min.", "Together these used 20 vCPU-hours.", "These runs were for 5 cuts of its faces together."]}}